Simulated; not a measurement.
{"formula": "Ca6Mg2Ir", "space_group": "Fm-3m", "property": "optical response and colour of a metal", "method": {"name": "r²SCAN", "program": "dft", "known_error": "In our tests on 21 metals, its reflectance near 633 nm missed the measured one by 4 percentage points in the median, but by 19 to 28 in copper, TiN and AuAl₂, and in an earlier test by 38 in VN."}, "notes": ["The spectrum is that of independent particles, without local fields or spin–orbit coupling. The free electrons' damping isn't calculated, but taken as 0.1 eV. The transitions between bands are smeared by 0.1 eV, and their lifetimes, which would smooth peaks and dips, are left out.", "A reflectance is a flat surface's at normal incidence, and the colour is that of its mirror reflection in daylight. They and ε are means over polarisations. The film is free-standing and has that mean ε, and the sunlight is AM1.5G. The sphere is far smaller than the wavelength, and a value for a range is a mean over photon energy.", "The lowest plasmon is taken as the first energy at which ε₁ rises through zero with an ε₂ under 2, or under 5 if that zero is sharp. The strongest peak of energy loss can lie far higher. Over 8 eV ε₁ often grazes zero, so the plasmon can be many eV wide, and another zero could have counted. Its energy hasn't been tested against measurement."], "structure": {"cell": {"a": 10.82}, "sites": [["Ca", "24e", 0.2497, 0, 0], ["Mg", "8c", 0.25, 0.25, 0.25], ["Ir", "4a", 0, 0, 0]], "relaxed_in": "r²SCAN", "starting_structure": "a calculated one from the Alexandria database"}, "values": {"unscreened_plasma_energy_of_free_electrons_eV": 3.39, "lowest_plasmon_eV": 9.64, "interband_onset_eV": null, "reflectance_percent": {"450 nm": 52, "550 nm": 64, "633 nm": 71, "650 nm": 72}, "permittivity_at_633_nm": {"ε1": -8.0, "ε2": 5.5}, "interband_ε2": {"0.5 eV": 84, "0.75 eV": 56, "1 eV": 23, "1.25 eV": 15, "1.5 eV": 9.1, "2 eV": 5.2, "3 eV": 3.6, "5 eV": 2.9}, "plasmonic_quality_−ε1/ε2_at_633_nm": 1.5, "colour_CIELAB": {"L*": 84, "a*": 0, "b*": 11, "C*": 11}, "sunlight_absorbed_by_an_opaque_piece_percent": 29, "daylight_through_a_10_nm_film_percent": 56, "absorption_of_a_small_sphere_in_water_um2_per_um3": {"400 to 700 nm": 54, "700 to 1350 nm": 5.2}, "mean_interband_ε2_from_800_to_2500_nm": 32}, "ground_state": {"method": "r²SCAN", "program": "dft", "energy_above_hull_meV_per_atom": 79, "magnetic_order": "none"}, "notes_on_the_results": {"notes": ["With the transitions between bands, the lowest plasmon lies at 9.64 eV, where the mean ε₁ rises through zero and ε₂, with the free electrons' part, is 0.30.", "The mean ε₂ of the transitions between bands is already over 1 at 0.3 eV, the lowest energy that is looked at, so no onset is given. A clear window, in which it stays under 1 just above the plasmon, is looked for only where the plasmon lies under 5 eV.", "Between 0.5 and 5 eV, a small sphere of it in water absorbs with its most prominent peak at 3.76 eV, where its cross-section for each volume is 97 μm² per μm³ and ε is −1.8 + 3.2i. The sphere's plasmon needs ε₁ near −3.5 and a small ε₂."]}, "run_times": {"this_property": ["r²SCAN single point with independent-particle optics (9 atoms, 6×6×6 k-mesh, 170 bands, k·p interpolation between the k-points): 60 s on 4 vCPUs (AMD EPYC)."]}}